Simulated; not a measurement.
{"property": "adsorption energy", "adsorbate": "SiH3(NiPr2)", "adsorbate_name": "(diisopropylamino)silane", "adsorbate_formula": "C6H17NSi", "surface": "bare NiAl(110)", "series": ["Adsorption of the monoaminosilanes on bare NiAl(110), changing the amino group", "Adsorption of SiH3(NiPr2) on bare silicides and aluminides, changing the compound"], "definition": "The energy of the slab with one adsorbate, less those of the relaxed clean slab and the free adsorbate, so that a negative one means binding. It has no zero-point, thermal or spin–orbit term.", "method": "Plane-wave PAW DFT, with a dipole correction and Gaussian smearing of 0.2 eV, extrapolated to none. r²SCAN+rVV10 relaxed the slabs at a cutoff of 570 eV with a shifted 2×2 mesh, and their energies are single points with a Γ-centred 3×3 mesh. rev-vdW-DF2 and vdW-DF2 each relaxed the lowest structure and its references again, with no search of its own (so a looser form may be lower in it) and with the slab scaled to its own lattice, at 510 eV (570 for vdW-DF2). The free adsorbate is in a box, at Γ with 0.01 eV of smearing, relaxed from a conformer that the learned potential OrbMol chose. The DFT code's cutoffs are the middle of a smooth edge, and its single points have its search for lower electronic states. The slab's runs have no spin.", "slab": "The slab was cut from the bulk crystal, with 4 atomic layers. The lowest 2 are held at the bulk's places. Its cell has 32 Ni and 32 Al, and one adsorbate on one side, which is 1.08 per nm².", "search": "The learned potential PET-MAD with D3 and another learned potential proposed poses from 240 starts and 48 further moves. DFT took a few steps in 10 trials, and went on to relax 4. The search was for the whole molecule, and didn't look for its reactions, whose products may lie much lower. Starts were put in contact, so a barrier may lie between the gas and a structure here.", "known_errors": "Against 16 measured energies of NH₃ and small organic molecules on Cu, Ag, Au and Pt, r²SCAN+rVV10 failed our check. It missed them by 0.22 eV on average (31% of their mean), always binding too strongly, and changes between like cases by 0.22 eV (42%). The other methods' errors in the energies were 11% in rev-vdW-DF2, 34% in vdW-DF2 and 55% in RPBE (4 cases). None of those adsorbates had Si. Against the RPA on its own structures, on Cu, Ru, Mo and TiN, r²SCAN+rVV10 bound molecules more strongly by 0.42 eV on average (44%, in 38 cases), and atoms and radicals by 0.45 eV (12%, in 17). rev-vdW-DF2 did so by 21% and 13%. In 70 random cases, two searches that were at least as thorough as this one differed by over 0.05 eV in five (by up to 1.2 eV, or about 50%), and in a sixth only one of them found a minimum with the molecule whole. So a lower structure is missed in a few per cent or more. In 25 cases, 1.3 to 2 times the area moved the energy by 0.02 eV on average (1%), and 0.19 at most. On ten metallic faces two more held layers moved CO's and O's energies by 0.06 eV on average (2%), and by 0.13 at most.", "doubts": ["Some of these results are doubtful; see the notes after them."], "adsorption_energy_eV": {"r²SCAN+rVV10": -1.66, "rev-vdW-DF2": -1.36, "vdW-DF2": -0.12}, "agreement": "The 3 functionals agree on the sign. They span 1.54 eV, or 93% of r²SCAN+rVV10's value.", "in_r²SCAN+rVV10": {"geometry": {"about": "A bond here is a distance within 0.4 Å of the sum of two covalent radii, or 0.3 Å with H.", "binding": "Its Si is bonded to 2 Ni of the surface; 2 of its H are each bonded to 1 Ni of the surface.", "bonds_to_the_surface": {"adsorbate Si (which had bonds to 3 H and 1 N) to surface Ni": {"ang": [2.28, 2.32], "bond_index_ICOBI": [0.27, 0.24]}, "adsorbate H (which had bonds to 1 Si) to surface Ni": {"ang": [1.53, 1.55], "bond_index_ICOBI": [0.25, 0.23]}}, "height_of_its_lowest_Si_over_the_outermost_Al_and_Ni_ang": 1.94, "its_most_changed_bonds_free_and_adsorbed_ang": {"Si–H": [[1.495, 1.771], [1.484, 1.729], [1.485, 1.498]], "Si–N": [[1.715, 1.747]], "C–N": [[1.471, 1.49], [1.469, 1.48]]}, "largest_move_in_the_slab_but_for_H_ang": {"Ni": 0.23}, "shortest_distance_to_its_periodic_images_ang": 4.21}, "parts_of_the_energy_eV": {"straining_the_slab": 0.42, "straining_the_adsorbate": 1.9, "between_its_periodic_images_without_the_slab": -0.02, "joining_the_two_in_those_shapes": -3.96}, "rVV10's_term_within_the_whole_eV": -0.62, "bader_charges_e": {"net_on_the_adsorbate's_atoms": -0.2, "at_its_closest_bonds_before_and_after": {"adsorbate Si (which had bonds to 3 H and 1 N)": [2.9, 2.22], "adsorbate H (which had bonds to 1 Si)": [-0.71, -0.43], "surface Ni": [-1.81, -1.42]}}, "dipole_of_the_free_adsorbate_debye": 1.41, "work_function_clean_and_covered_eV": [4.87, 3.8], "d_band_centre_of_the_clean_site_from_the_fermi_level_eV": {"Ni": -1.65}, "other_relaxed_structures": [{"binding": "1 of its H is bonded to 1 Ni of the surface.", "closest_bonds": ["adsorbate H (which had bonds to 1 Si) to surface Ni, 1.59 Å"], "energy_from_the_same_zero_eV": -0.81}], "structure": {"about": "In Å, from the slab's nearest atom, with z along the outward normal.", "cell_ang": [[11.43, 0.0, 0.0], [-5.715, 8.082, 0.0], [0.0, 0.0, 27.0]], "adsorbate": ["Si -1.37 -0.02 1.83", "H 0.36 -0.18 1.48", "H -3.07 0.04 1.53", "H -1.42 -1.32 2.58", "C 0.69 1.12 4.46", "C 0.07 1.88 3.29", "C 0.04 3.39 3.54", "N -1.26 1.35 2.91", "C -2.32 1.58 3.93", "C -3.46 2.44 3.41", "C -2.85 0.29 4.56", "H 0.10 1.23 5.37", "H 0.77 0.05 4.23", "H 1.69 1.50 4.67", "H 0.72 1.72 2.42", "H -0.50 3.65 4.45", "H -0.42 3.90 2.69", "H 1.06 3.76 3.64", "H -1.83 2.14 4.74", "H -4.07 1.88 2.70", "H -3.08 3.33 2.91", "H -4.11 2.75 4.23", "H -2.04 -0.33 4.95", "H -3.53 0.53 5.38", "H -3.42 -0.31 3.84"], "nearest_atoms_of_the_slab": ["Ni 0.00 0.00 0.00", "Ni -2.80 0.03 0.01", "Al 1.48 2.05 -0.08", "Al 1.48 -2.04 -0.05", "Al -4.29 2.05 -0.07", "Al -1.41 -2.12 -0.10", "Al -1.40 2.13 -0.03", "Al -4.28 -2.03 -0.05", "Ni 0.04 4.06 -0.22", "Ni 2.92 0.01 -0.23", "Ni -5.73 0.01 -0.22", "Ni -2.84 4.05 -0.23", "Al -1.41 6.06 -0.01", "Al 1.44 0.00 -2.09", "Al -4.24 0.01 -2.09"]}}, "as_the_other_functionals_relaxed_it": {"rev-vdW-DF2": {"lattice_longer_by_percent": 0.8, "bond_from_its_Si_to_Ni_ang": 2.31}, "vdW-DF2": {"lattice_longer_by_percent": 2.8, "binding": "2 of its H are each bonded to 1 Ni of the surface; its Si is bonded to 2 Ni of the surface.", "bond_from_its_H_to_Ni_ang": 1.6}}, "orbital_levels_from_the_vacuum_eV": {"about": "An empty level within 1.2 eV of the vacuum is left out.", "r²SCAN+rVV10": {"free_adsorbate": {"highest_filled": -5.15}}}, "notes_on_the_results": {"doubts": ["It counts as whole, but has 1 Si–H bond stretched by over 18%, and so has gone part of the way to a reaction."]}, "runs_below": "They are those on the slab with its adsorbate, and any that ran out of memory. The references' had like inputs, and are left out with their warnings. The first steps were stopped after six on purpose, which the DFT code can call a failure.", "run_times": ["relaxations with a learned potential, and not DFT (89 atoms): 33 s on one shared H100.", "search for poses with the learned potential PET-MAD-S 1.6.0 and D3 (89 atoms): 748 s on 16 vCPUs (Intel Xeon).", "r²SCAN+rVV10 first steps from several poses in the DFT code, 3 runs (89 atoms): 416 to 810 s each on 8 vCPUs (AMD EPYC).", "r²SCAN+rVV10 relaxation, 4 runs (89 atoms): 42 to 2,044 s each on 8 vCPUs (AMD EPYC, Intel Xeon).", "r²SCAN+rVV10 single point, 2 runs (89 atoms): 249 to 427 s each on 8 vCPUs (AMD EPYC).", "rev-vdW-DF2 relaxation (89 atoms): 375 s on 8 vCPUs (AMD EPYC).", "rev-vdW-DF2 single point (89 atoms): 67 s on 8 vCPUs (AMD EPYC).", "vdW-DF2 relaxation (89 atoms): 478 s on 8 vCPUs (AMD EPYC).", "vdW-DF2 single point (89 atoms): 90 s on 8 vCPUs (AMD EPYC)."]}